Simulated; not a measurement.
{"formula": "AgMn(SeO4)2", "space_group": "P-1", "property": "altermagnetism and spin splitting", "method": {"name": "r²SCAN", "program": "dft", "known_error": "Its classing of a given order agreed with a second analysis for all 137 antiferromagnets in our tests, so it is as sure as the calculated order and structure."}, "notes": ["These values belong to the calculated collinear order, which may well not be the real one, and another order would have others.", "In the calculated order, spins are opposed in all of the Mn–Mn pairs at 4.81 Å and in none at 4.88 Å. The real crystal's pattern can be another.", "The remaining notes are on the crystal's structure and ground state.", "r²SCAN can choose the wrong magnetic order, or give one to a crystal that really has none."], "caution": "The crystal's structure or ground state is in some doubt; see the notes after the results.", "values": {"is_altermagnet": false, "largest_spin_moment_within_a_sphere_μB": 3.29}, "structure": {"cell": {"a": 4.806, "b": 4.879, "c": 7.811, "alpha": 75.79, "beta": 73.01, "gamma": 62.22}, "sites": [["Ag", "1a", 0, 0, 0], ["Mn", "1h", 0.5, 0.5, 0.5], ["Se", "2i", 0.2299, 0.2437, 0.2639], ["O", "2i", 0.1191, 0.4701, 0.6538], ["O", "2i", 0.2207, 0.9021, 0.3282], ["O", "2i", 0.3061, 0.3191, 0.0458], ["O", "2i", 0.4782, 0.7564, 0.6601]], "relaxed_in": "r²SCAN", "starting_structure": "a calculated one from the Alexandria database"}, "ground_state": {"method": "r²SCAN", "program": "dft", "energy_above_hull_meV_per_atom": 94, "magnetic_order": "antiferromagnetic"}, "notes_on_the_results": {"notes": ["It isn't an altermagnet, since a translation takes one spin's atoms to the other's, which makes the two spins' bands the same at every k-point. None of the orders that were searched is one.", "The remaining notes are on the crystal's structure and ground state.", "The crystal's relaxation began in space group R-3 with 12 atoms in the primitive cell, and didn't keep that symmetry.", "Without a U, the gap in r²SCAN of a compound with moments on an open d shell can be several times too narrow."]}}